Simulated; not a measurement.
{"subject": "HfS₂ with N on 2.08% of the S sites (6.2×10²⁰ cm⁻³)", "series": ["Dopants on 2.08% of the S sites of HfS₂ (6.2×10²⁰ cm⁻³)", "N on S in HfS₂"], "host": {"name": "HfS₂", "space_group": "P-3m1", "conventional_vectors_ang": {"a": [1.815, -3.144, 0.0], "b": [1.815, 3.144, 0.0], "c": [0.0, 0.0, 5.88]}, "about": "Its lattice was relaxed beforehand in our DFT code, with r²SCAN+rVV10. It's the bulk layered crystal, and not a monolayer. Where the cell has several layers, only one holds a dopant.", "conduction_edge_at": "L", "valence_edge_at": "a point 0.17 Å⁻¹ from Γ"}, "cell": {"about": "One neutral dopant in a periodic cell with the undoped lattice, so the dopants form an ordered array, all of them substitutional, with no pairs, clusters or compensating defects. It doesn't show whether so much can be dissolved, or how much of it would be active in a real sample. In particular, one neutral dopant can't form a negative DX centre by taking another's electron.", "formula": "Hf24S47N", "nearest_dopants_apart_ang": 11.8, "vectors_ang": [[0.0, 0.0, 11.76], [0.0, 12.576, 0.0], [-10.891, -6.288, 0.0]]}, "structure": {"method": "r²SCAN+rVV10 in VASP 6.6.1 (our patched build), on a k-mesh of 3×3×3, through Γ, with our own optimiser. PBEsol first relaxed 6 starts with no symmetry in a cell of 72 atoms: the dopant on its site, with its neighbours moved out or in, with a bond broken in either of two ways, and shaken. r²SCAN+rVV10 then relaxed the lowest few there, each with the symmetry that it nearly had, and the best once more with no symmetry and a bond stretched. A form with less symmetry is taken only if it's lower by about 0.03 eV. In r²SCAN+rVV10, a dopant whose valence differs from the replaced atom's began with a moment, and unless one is given lost it, or was lower without it. A hybrid's own relaxation, which wasn't run, might trap a carrier that this leaves free.", "site": "S site, beside 3 Hf", "point_group": "3m", "keeps_the_site's_symmetry": true, "dopant's_move_ang": 0.67, "bonds_ang": ["Hf 2.039", "Hf 2.039", "Hf 2.039"], "the_replaced_atom's_bonds_ang": ["Hf 2.539", "Hf 2.539", "Hf 2.539"], "atoms_near_the_dopant_ang": ["N 0.000 0.000 0.000", "Hf 0.000 -1.910 -0.713", "Hf 1.654 0.955 -0.713", "Hf -1.654 0.955 -0.713", "S 0.000 2.157 -2.242", "S 1.868 -1.078 -2.242", "S -1.868 -1.078 -2.242", "S -3.595 -0.008 0.678", "S 1.790 3.117 0.678", "S -1.790 3.117 0.678", "S 1.805 -3.109 0.678", "S -1.805 -3.109 0.678", "S 3.595 -0.008 0.678"]}, "lattice_strain": {"method": "r²SCAN+rVV10 in VASP 6.6.1 (our patched build): the doped cell's stress, less the undoped cell's and corrected for the plane waves' cutoff and the forces left on its atoms, over the host's stiffness. This is the strain that would free the cell, to first order, averaged over the dopant's orientations. It includes the free carriers' own effect. The bands below are at the undoped lattice, and the gap's further change is the undoped host's under this strain, in r²SCAN+rVV10.", "known_error": "Against measured lattices, for 17 dopants in Si, Ge, diamond, GaAs, GaSb and two oxides, the median error in the strain over the dopants' density was 0.25 Å³, or 9%, with every sign right, which passed our check. In those oxides, Nb's in SrTiO₃ was 1% too large, and Sn's in In₂O₃ 37% too small. It has no layered host.", "mean_linear_strain_percent": -0.407, "by_axis_percent": {"across c": -0.136, "along c": -0.948}, "linear_strain_over_the_dopants'_density_ang3": -6.55, "gap's_further_change_eV": -0.052}, "bands": {"method": "Each method is a self-consistent run in VASP 6.6.1 (our patched build) on the structure above, with a Gaussian smearing of 0.08 eV and no spin–orbit coupling. Our own script unfolds its orbitals by projecting them on the host's Bloch states. A doped cell's band edge is where most of the weight of the host's edge state has gone, so the dopant's own states may lie in the gap beyond it. Where the dopant splits degenerate states, an edge or valley is the mean of those that fold onto one k-point of the cell. Changes are from the same cell with no dopant, and an edge's own shift is against the mean potential at the cores of the host's atoms beyond the dopant's neighbours. A share on an atom is that of the weight within all the atoms' spheres. Carriers count as free where over half of their orbital (or 35%, if that gives a whole number of them) lies on the host's few states nearest the edge, or nearly all on its nearest dozen, and the edge itself holds some. Two filled orbitals that share one such state evenly count as one. The plane waves reach 430 eV, with the PAW files Hf_pv, N_GW and S_GW. The undoped host's Fermi surface for that many carriers comes from fine k-meshes of its primitive cell, in the same method, at 0 K, and gives the rigid bands' values. The unfolded band's shift and slope at 2 pairs of k-points then give the values with the dopant, and those with the same carriers in a uniform background in its place. Those points lie away from the array's Bragg planes, on HSE06's surface for the nearest of 0.5, 1, 2 or 3 carriers in the cell. An ordered array also slows an orbital just by mixing in the host's states that it folds nearby, as a random alloy wouldn't. So the slope is divided by that which the same mixture of up to 14 of the nearest would have in the rigid bands. The Fermi level and the edges keep the array's repulsion between those states, except among nearly level ones, whose mean is taken. The optical mass is ne²/ε₀ωp², with ωp unscreened, so a measured plasma edge lies lower by about √ε∞. It has no enhancement by phonons. None of these functionals has the carriers' dynamical screening, which narrows a real doped crystal's gap, and only the hybrid has part of their exchange. The array folds host states near the valence edge onto each other, and the dopant's self-consistent potential mixes them. The scattering potential is the root-mean-square matrix element between those that first become nearly level, about 0.04 eV from the edge and 0.58 Å⁻¹ apart, times the cell's volume. Where a second band is nearly level at the same wavevector, the mean includes the element with it too, which may be zero by symmetry. In the Born approximation the rate of scattering between them goes as its square. It isn't a mobility, and says nothing of scattering between other states. It's left out where the dopant mixes them strongly with further levels.", "known_error": "The masses missed our check against measured plasma energies: for 10 pairs of host and dopant, HSE06's median error was 32%, and the meta-GGAs' 19 to 34%. In HSE06, Mo in In₂O₃ got no mass, and counts as a miss. P in Ge was within 1%, Sn in In₂O₃ about 10% too light, C in GaAs 45% too heavy, and Nb in SrTiO₃ 65% too light. Two labs' masses for Al in ZnO themselves differ by a factor of 1.8. The rise of the absorption edge, or of the Fermi level over the valence edge, missed our check: for 10 donors in oxides and GaN, HSE06's was always above the measured one, by a median of 0.24 eV, or 82%, and the meta-GGAs' by 0.23 to 0.29 eV. It had the right order in 39 of the 41 pairs of one lab's samples that differ by over 0.05 eV. The gap's narrowing by carriers missed our check: for Si in β-Ga₂O₃ and Zn in GaAs, HSE06 gave only about 12% of that inferred from measurements, and the meta-GGAs about 5%. In our tests on F in ZnO and Al in Si, a cutoff of 620 eV with finer grids moved the meta-GGAs' change of gap, Fermi level and mass by at most 1%. For Al in 54 atoms of Si, a finer k-mesh moved HSE06's by 3%, 1% and under 1%. The array's shape matters. For 147 dopants in two shapes of cell, scaled to one concentration, r²SCAN's change of gap differed by a median of 0.012 eV (28% of it), and for one in ten by over 0.04 eV, or more than its own size. Between two shapes of cell, for 120 donors and acceptors in r²SCAN, the dopant's effect on the Fermi level differed by a median of 0.006 eV (2% of its depth), and for one in ten by over 0.04 eV (9%). Its effect on the mass differed by under 4% of the mass for nine in ten. ", "HSE06, a screened hybrid": {"k_mesh": "2×2×2, shifted off Γ", "spin": "It was run without spin.", "outcome": "Each dopant gives 1 free hole to the host's valence band, or 6.2×10²⁰ cm⁻³.", "undoped_gap_eV": 1.854, "gap_change_eV": 0.086, "conduction_edge": {"shift_eV": 0.106, "weight_kept_percent": 95, "on_the_dopant_percent": 0.3, "split_between": [{"shift_eV": -0.002, "weight_percent": 67}, {"shift_eV": 0.282, "weight_percent": 18}, {"shift_eV": 0.494, "weight_percent": 11}]}, "valence_edge": {"shift_eV": 0.019, "weight_kept_percent": 96, "on_the_dopant_percent": 0.2}, "free_holes": {"with_the_dopant": {"fermi_level_below_the_valence_edge_eV": 0.133, "fermi_level_below_the_conduction_edge_eV": 2.073, "optical_mass_in_electron_masses": 0.827, "unscreened_plasma_energy_eV": 1.02}, "undoped_in_a_uniform_background": {"gap_change_eV": -0.005, "fermi_level_below_the_valence_edge_eV": 0.139, "optical_mass_in_electron_masses": 0.79, "unscreened_plasma_energy_eV": 1.04}, "undoped_with_rigid_bands": {"fermi_level_below_the_valence_edge_eV": 0.135, "optical_mass_in_electron_masses": 0.799, "optical_mass_by_axis": {"across c": 1.76, "along c": 0.382}, "unscreened_plasma_energy_eV": 1.03, "states_at_the_fermi_level_per_eV_cm3": 4.8e+21}}, "band_at_the_fermi_surface": {"slope_over_the_undoped_band's": 0.97, "at_each_pair_of_k_points": [0.96, 0.97], "with_only_the_seven_nearest_put_down_to_the_array": 0.96, "with_the_array's_own_slowing": 0.94, "weight_kept_percent": 94, "on_the_dopant_percent": 0.4, "on_the_replaced_atom_when_undoped_percent": 2.0}, "scattering_potential_for_holes_eV_ang3": 36.0}, "r²SCAN, a meta-GGA": {"k_mesh": "4×4×4, shifted off Γ", "spin": "It was run without spin.", "outcome": "Each dopant gives 1 free hole to the host's valence band, or 6.2×10²⁰ cm⁻³.", "undoped_gap_eV": 1.387, "gap_change_eV": 0.092, "conduction_edge": {"shift_eV": 0.099, "weight_kept_percent": 95, "on_the_dopant_percent": 0.4, "split_between": [{"shift_eV": -0.041, "weight_percent": 65}, {"shift_eV": 0.325, "weight_percent": 20}, {"shift_eV": 0.528, "weight_percent": 11}]}, "valence_edge": {"shift_eV": 0.007, "weight_kept_percent": 96, "on_the_dopant_percent": 0.3}, "free_holes": {"with_the_dopant": {"fermi_level_below_the_valence_edge_eV": 0.117, "fermi_level_below_the_conduction_edge_eV": 1.596, "optical_mass_in_electron_masses": 0.894, "unscreened_plasma_energy_eV": 0.979}, "undoped_in_a_uniform_background": {"gap_change_eV": 0.023, "fermi_level_below_the_valence_edge_eV": 0.124, "optical_mass_in_electron_masses": 0.845, "unscreened_plasma_energy_eV": 1.01}, "undoped_with_rigid_bands": {"fermi_level_below_the_valence_edge_eV": 0.126, "optical_mass_in_electron_masses": 0.837, "optical_mass_by_axis": {"across c": 1.87, "along c": 0.398}, "unscreened_plasma_energy_eV": 1.01, "states_at_the_fermi_level_per_eV_cm3": 5.1e+21}, "rigid_bands'_change_with_spin_orbit_coupling": {"fermi_level's_depth_eV": 0.0, "optical_mass_percent": 4}}, "band_at_the_fermi_surface": {"slope_over_the_undoped_band's": 0.94, "at_each_pair_of_k_points": [0.92, 0.95], "with_only_the_seven_nearest_put_down_to_the_array": 0.93, "with_the_array's_own_slowing": 0.9, "weight_kept_percent": 93, "on_the_dopant_percent": 0.5, "mostly_in_its_shell": "p", "on_the_replaced_atom_when_undoped_percent": 2.0}, "scattering_potential_for_holes_eV_ang3": 29.0}, "TASK, a meta-GGA made for band gaps": {"k_mesh": "4×4×4, shifted off Γ", "spin": "It was run without spin.", "outcome": "Each dopant gives 1 free hole to the host's valence band, or 6.2×10²⁰ cm⁻³.", "undoped_gap_eV": 1.939, "gap_change_eV": 0.093, "conduction_edge": {"shift_eV": 0.105, "weight_kept_percent": 95, "on_the_dopant_percent": 0.3, "split_between": [{"shift_eV": -0.051, "weight_percent": 64}, {"shift_eV": 0.358, "weight_percent": 20}, {"shift_eV": 0.547, "weight_percent": 11}]}, "valence_edge": {"shift_eV": 0.011, "weight_kept_percent": 96, "on_the_dopant_percent": 0.3}, "free_holes": {"with_the_dopant": {"fermi_level_below_the_valence_edge_eV": 0.105, "fermi_level_below_the_conduction_edge_eV": 2.137, "optical_mass_in_electron_masses": 0.975, "unscreened_plasma_energy_eV": 0.937}, "undoped_in_a_uniform_background": {"gap_change_eV": 0.026, "fermi_level_below_the_valence_edge_eV": 0.113, "optical_mass_in_electron_masses": 0.915, "unscreened_plasma_energy_eV": 0.967}, "undoped_with_rigid_bands": {"fermi_level_below_the_valence_edge_eV": 0.114, "optical_mass_in_electron_masses": 0.906, "optical_mass_by_axis": {"across c": 1.97, "along c": 0.436}, "unscreened_plasma_energy_eV": 0.972, "states_at_the_fermi_level_per_eV_cm3": 5.5e+21}}, "band_at_the_fermi_surface": {"slope_over_the_undoped_band's": 0.93, "at_each_pair_of_k_points": [0.91, 0.95], "with_only_the_seven_nearest_put_down_to_the_array": 0.92, "with_the_array's_own_slowing": 0.9, "weight_kept_percent": 93, "on_the_dopant_percent": 0.6, "mostly_in_its_shell": "p", "on_the_replaced_atom_when_undoped_percent": 2.0}, "scattering_potential_for_holes_eV_ang3": 26.0}, "LAK, a meta-GGA made for gaps and bonding": {"k_mesh": "4×4×4, shifted off Γ", "spin": "It was run without spin.", "outcome": "Each dopant gives 1 free hole to the host's valence band, or 6.2×10²⁰ cm⁻³.", "undoped_gap_eV": 1.619, "gap_change_eV": 0.089, "conduction_edge": {"shift_eV": 0.098, "weight_kept_percent": 95, "on_the_dopant_percent": 0.3, "split_between": [{"shift_eV": -0.052, "weight_percent": 63}, {"shift_eV": 0.329, "weight_percent": 21}, {"shift_eV": 0.532, "weight_percent": 11}]}, "valence_edge": {"shift_eV": 0.01, "weight_kept_percent": 96, "on_the_dopant_percent": 0.3}, "free_holes": {"with_the_dopant": {"fermi_level_below_the_valence_edge_eV": 0.118, "fermi_level_below_the_conduction_edge_eV": 1.825, "optical_mass_in_electron_masses": 0.906, "unscreened_plasma_energy_eV": 0.972}, "undoped_in_a_uniform_background": {"gap_change_eV": 0.021, "fermi_level_below_the_valence_edge_eV": 0.126, "optical_mass_in_electron_masses": 0.853, "unscreened_plasma_energy_eV": 1.0}, "undoped_with_rigid_bands": {"fermi_level_below_the_valence_edge_eV": 0.127, "optical_mass_in_electron_masses": 0.846, "optical_mass_by_axis": {"across c": 1.92, "along c": 0.399}, "unscreened_plasma_energy_eV": 1.01, "states_at_the_fermi_level_per_eV_cm3": 5.1e+21}}, "band_at_the_fermi_surface": {"slope_over_the_undoped_band's": 0.93, "at_each_pair_of_k_points": [0.91, 0.95], "with_only_the_seven_nearest_put_down_to_the_array": 0.92, "with_the_array's_own_slowing": 0.9, "weight_kept_percent": 93, "on_the_dopant_percent": 0.6, "mostly_in_its_shell": "p", "on_the_replaced_atom_when_undoped_percent": 2.0}, "scattering_potential_for_holes_eV_ang3": 28.0}, "agreement": "The methods agree on the number of free carriers. At the undoped lattice the gap widens in HSE06, r²SCAN, TASK and LAK. Against the rigid bands', the optical mass changes by no more than 8% in HSE06, r²SCAN, TASK and LAK."}, "run_times": ["PBEsol relaxation of a doped cell in VASP, 6 runs (72 atoms): 816 to 2,480 s each on 8 vCPUs (AMD EPYC, Intel Xeon).", "r²SCAN+rVV10 relaxation of a doped cell in VASP, 2 runs (72 atoms): 1,348 to 7,702 s each on 32 vCPUs (AMD EPYC, Intel Xeon).", "r²SCAN bands of the doped cell in VASP (72 atoms): 1,086 s on 32 vCPUs (Intel Xeon).", "r²SCAN+rVV10 stress of the doped cell in VASP (72 atoms): 1,427 s on 32 vCPUs (AMD EPYC).", "r²SCAN+rVV10 stress of the undoped cell in VASP (72 atoms): 1,357 s on 32 vCPUs (AMD EPYC).", "r²SCAN bands of the undoped cell in VASP (72 atoms): 889 s on 32 vCPUs (AMD EPYC).", "r²SCAN bands of the undoped cell with carriers in a uniform background in VASP (72 atoms): 1,059 s on 32 vCPUs (AMD EPYC).", "TASK bands of the doped cell in VASP (72 atoms): 1,250 s on 32 vCPUs (AMD EPYC).", "TASK bands of the undoped cell in VASP (72 atoms): 911 s on 32 vCPUs (AMD EPYC).", "TASK bands of the undoped cell with carriers in a uniform background in VASP (72 atoms): 986 s on 32 vCPUs (AMD EPYC).", "LAK bands of the doped cell in VASP (72 atoms): 1,254 s on 32 vCPUs (AMD EPYC).", "LAK bands of the undoped cell in VASP (72 atoms): 1,373 s on 32 vCPUs (AMD EPYC).", "LAK bands of the undoped cell with carriers in a uniform background in VASP (72 atoms): 1,059 s on 32 vCPUs (AMD EPYC).", "HSE06 bands of the doped cell in VASP (72 atoms): 7,581 s on 32 vCPUs (AMD EPYC).", "HSE06 bands of the undoped cell in VASP (72 atoms): 9,882 s on 32 vCPUs (AMD EPYC).", "HSE06 bands of the undoped cell with carriers in a uniform background in VASP (72 atoms): 8,686 s on 32 vCPUs (AMD EPYC)."]}